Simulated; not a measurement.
{"material": "amorphous SiO₂/largely crystalline HfO₂ with an oxide layer of 50% Ga and 50% Sn", "family": "dipole layers between amorphous silica and largely crystalline hafnia", "design": {"dopant": "Sn", "codopant": "Ga", "share": 50}, "added_cations_1e14_per_cm2": {"Ga": 3.63, "Sn": 3.63}, "method": "Learned potentials made this structure. NEP89 quenched the two films, and PET-MAD relaxed them, and then, with every mass set to 25 u, melted the middle of the stack at 5000 K, held it at 3200 K for 4.5 ps, cooled it to 1400 K in 9 ps and then to 100 K, and relaxed it. r²SCAN at 500 eV (PAW, Γ point, dipole correction) then relaxed it for up to 12 steps, towards 0.12 eV/Å. Atoms tagged 0 stayed where the potentials put them, and those tagged 2 moved as one body. The undoped stacks' and crystalline oxides' values were calculated beforehand in the DFT code, with the same PAW files. A threshold shift is the vacuum step of a blank, which is the same stack with a layer of HfO₂, less this stack's.", "check_against_measurements": "This method missed its check: for six elements, differences between mean shifts were 0.32 V off, where 0.25 was allowed and predicting no change gives 0.44. That supports a large change's direction, and not its size. The other quantities are unchecked. No measured shift was compared for Ga. No measured shift was compared for Sn.", "limits": "There is no silicon channel, gate metal or fixed charge, and the layer was put at the interface by hand. The potentials have no explicit long-range electrostatics. PET-MAD's energies favour large dipoles more than r²SCAN's do, so it probably exaggerates differences between layers. The slab's free faces can set its gap. The melt's height is fixed by an assumed volume for each oxide, which the added thickness mostly repeats.", "note": "This is one small glass. Its step scatters from glass to glass by 0.6 to 1.2 V, depending on the layer, so only the mean of many is a prediction. A state's shares are as the DFT code divides it among the atoms, and another division would give other shares.", "zero_of_the_shifts": "The blank only adds HfO₂ to HfO₂, which should shift nothing, yet its vacuum step lies 0.26 ± 0.05 V from that of the stack with no layer, for an unknown cause. So the zero of these shifts is unsure by about that much, and those from the blank were mostly more negative than the measured ones.", "threshold_shift_of_all_cells_V": {"mean": 0.035, "standard_error": 0.071, "cells": 122, "mean_from_the_stack_with_no_layer": 0.296}, "r2SCAN": {"vacuum_step_hafnia_less_silica_eV": -2.793, "slab_gap_eV": 2.717, "highest_filled_state_shares": {"O": 0.96, "Si": 0.03, "Hf": 0.0, "Sn": 0.01, "Ga": 0.0}, "lowest_empty_state_shares": {"O": 0.54, "Si": 0.01, "Hf": 0.15, "Sn": 0.28, "Ga": 0.02}, "threshold_shift_V": 1.2, "largest_force_left_eV_per_angstrom": 0.102, "dopants": {"Ga": {"effective_coordination_number": 3.77, "oxygen_bond_angstrom": 1.848, "share_of_its_oxygens_on_Si": 0.47, "share_of_its_oxygens_on_Hf": 0.47}, "Sn": {"effective_coordination_number": 4.81, "oxygen_bond_angstrom": 2.017, "share_of_its_oxygens_on_Si": 0.35, "share_of_its_oxygens_on_Hf": 0.55}}, "Si_O_Si_bridges": 41, "oxygens_on_one_Si": 14, "O_O_bonds": 0}, "structure_from_the_learned_potentials": {"cell_angstrom": [10.5, 10.5, 29.0], "elements": "O O O Si O Si O Si O O O Si Si O Si O Si O O Si O O O Si Si O O O Si Si O Si O Si O Si O Si O Si O O Si O Si O O O O Si O O O O O O O O O O Si O Si O Si O O O O O Si O O O O O Hf O Hf Hf Hf Hf O O O O Hf O O Hf O O Hf O O Hf O O Hf O O O Hf O O O O Hf O Hf Hf O O O Hf O Hf O Hf O Hf O O Hf O O O O O O O O O O Hf Hf O Hf O Hf O O Hf O O O Sn O O O O Ga O O O O O Ga O Sn Sn O Ga O Sn Ga", "tags": "0001011001011100000101101101110001101010100110110100101011000011010100011111211122112121222222122211211121212212221112121112222121121121221221121111111111111111111111", "positions_angstrom": [[5.747, 2.725, 7.631], [1.735, 3.892, 5.662], [0.318, 4.396, 7.809], [6.228, 3.059, 9.146], [6.294, 5.914, 7.491], [9.648, 2.553, 13.662], [2.272, 3.903, 9.847], [0.259, 4.372, 6.182], [9.318, 0.576, 5.401], [8.786, 7.573, 17.354], [5.131, 6.697, 5.395], [2.892, 6.381, 12.728], [1.164, 4.88, 9.142], [3.446, 2.677, 11.914], [8.843, 1.992, 6.061], [10.344, 5.91, 5.778], [7.461, 5.685, 8.593], [9.013, 8.357, 6.041], [1.593, 8.544, 7.765], [7.645, 6.907, 11.466], [6.5, 4.325, 5.44], [5.834, 9.111, 9.558], [3.662, 7.812, 13.025], [5.953, 2.95, 6.042], [1.81, 7.81, 9.164], [7.01, 5.766, 12.398], [3.918, 0.04, 8.628], [0.066, 5.301, 10.272], [0.176, 6.703, 11.102], [4.344, 8.992, 8.959], [9.634, 3.344, 5.571], [9.035, 6.769, 6.243], [1.346, 0.962, 8.433], [3.591, 3.915, 10.856], [1.131, 5.15, 16.345], [6.416, 5.857, 5.862], [0.484, 7.944, 10.086], [2.049, 9.017, 6.282], [6.754, 1.715, 9.812], [10.226, 0.905, 8.464], [7.295, 6.552, 9.936], [4.352, 7.884, 7.734], [3.193, 3.701, 6.39], [1.988, 6.241, 8.819], [10.422, 4.521, 15.389], [0.735, 9.336, 5.425], [3.133, 8.396, 9.898], [9.261, 6.921, 11.822], [9.304, 1.963, 7.63], [0.163, 0.761, 11.548], [8.743, 6.346, 7.815], [9.842, 10.011, 7.737], [1.403, 6.691, 12.131], [4.4, 3.028, 5.477], [9.971, 0.742, 10.071], [3.531, 5.275, 6.872], [9.233, 4.034, 16.336], [3.625, 5.332, 11.698], [7.236, 1.981, 5.726], [2.794, 10.474, 6.39], [9.833, 9.723, 6.137], [7.792, 6.409, 5.287], [3.318, 1.046, 12.089], [3.712, 0.458, 13.564], [3.943, 6.858, 6.498], [1.777, 0.662, 11.647], [7.516, 4.09, 8.91], [2.949, 7.951, 16.047], [2.828, 7.73, 5.684], [3.059, 2.506, 7.513], [2.815, 0.906, 7.742], [10.152, 10.023, 12.549], [5.348, 8.796, 15.7], [10.484, 10.324, 16.883], [5.426, 5.653, 19.625], [2.465, 5.862, 18.924], [0.413, 5.67, 23.282], [0.386, 7.932, 15.179], [9.055, 3.824, 18.262], [0.447, 1.504, 19.652], [2.164, 8.334, 22.178], [7.412, 5.67, 23.282], [2.062, 10.177, 15.374], [6.275, 7.625, 17.783], [7.413, 6.922, 21.699], [5.603, 2.811, 19.997], [9.162, 8.333, 22.18], [7.287, 2.661, 18.053], [7.41, 4.198, 21.895], [5.659, 3.083, 22.184], [0.411, 9.449, 21.895], [9.161, 4.522, 23.71], [7.414, 0.418, 23.288], [7.41, 1.672, 21.707], [8.658, 9.133, 14.592], [0.412, 0.417, 23.289], [5.667, 9.771, 23.71], [2.162, 4.52, 23.712], [5.708, 4.176, 18.297], [2.112, 2.876, 20.047], [7.415, 9.451, 21.891], [5.716, 8.218, 20.09], [7.227, 6.945, 19.435], [7.462, 10.198, 18.076], [5.657, 1.714, 23.661], [8.254, 3.361, 13.683], [2.16, 6.962, 23.65], [0.606, 6.939, 19.575], [5.662, 6.965, 23.652], [3.911, 5.67, 23.28], [0.091, 10.089, 14.865], [3.909, 4.197, 21.892], [9.16, 9.769, 23.713], [9.164, 1.712, 23.661], [2.232, 9.623, 17.383], [9.135, 7.882, 19.908], [5.483, 9.552, 17.916], [2.159, 1.71, 23.663], [9.347, 9.325, 18.174], [5.659, 4.524, 23.706], [3.853, 1.574, 19.356], [2.195, 7.986, 20.227], [0.45, 2.688, 18.003], [2.16, 3.08, 22.187], [0.412, 6.922, 21.697], [3.912, 6.923, 21.697], [2.164, 9.768, 23.708], [9.656, 5.697, 14.478], [9.164, 6.963, 23.654], [9.346, 0.266, 19.645], [5.514, 0.358, 19.551], [0.412, 1.67, 21.705], [3.749, 8.545, 18.309], [0.765, 8.353, 18.195], [9.16, 3.082, 22.186], [3.953, 7.077, 19.624], [3.909, 1.671, 21.705], [5.665, 8.334, 22.178], [0.022, 5.118, 18.942], [3.914, 0.417, 23.288], [3.917, 9.45, 21.894], [9.123, 2.758, 20.04], [7.352, 1.304, 19.546], [0.412, 4.197, 21.895], [7.323, 0.528, 12.352], [9.621, 1.251, 14.604], [6.237, 0.098, 10.803], [0.386, 3.448, 14.31], [3.758, 3.241, 18.099], [4.346, 0.342, 11.109], [2.027, 0.384, 19.132], [1.808, 6.704, 15.424], [4.971, 3.746, 9.976], [7.213, 6.376, 15.097], [2.625, 5.709, 14.168], [3.979, 0.411, 17.501], [7.634, 5.18, 18.611], [7.838, 5.079, 13.812], [7.251, 8.435, 11.853], [1.865, 4.111, 18.273], [8.956, 7.352, 15.42], [10.147, 2.159, 12.181], [5.732, 6.924, 16.138], [5.177, 5.304, 16.761], [3.72, 9.185, 14.482], [8.299, 9.608, 12.82]]}, "structure_after_r2SCAN": {"cell_angstrom": [10.5, 10.5, 29.0], "elements": "O O O Si O Si O Si O O O Si Si O Si O Si O O Si O O O Si Si O O O Si Si O Si O Si O Si O Si O Si O O Si O Si O O O O Si O O O O O O O O O O Si O Si O Si O O O O O Si O O O O O Hf O Hf Hf Hf Hf O O O O Hf O O Hf O O Hf O O Hf O O Hf O O O Hf O O O O Hf O Hf Hf O O O Hf O Hf O Hf O Hf O O Hf O O O O O O O O O O Hf Hf O Hf O Hf O O Hf O O O Sn O O O O Ga O O O O O Ga O Sn Sn O Ga O Sn Ga", "tags": "0001011001011100000101101101110001101010100110110100101011000011010100011111211122112121222222122211211121212212221112121112222121121121221221121111111111111111111111", "positions_angstrom": [[5.747, 2.725, 7.631], [1.735, 3.892, 5.662], [0.318, 4.396, 7.809], [6.176, 3.12, 9.145], [6.294, 5.914, 7.491], [9.211, 2.475, 13.667], [2.206, 3.898, 9.864], [0.259, 4.372, 6.182], [9.318, 0.576, 5.401], [8.292, 7.568, 17.22], [5.131, 6.697, 5.395], [2.695, 6.352, 12.766], [1.116, 4.886, 9.149], [3.374, 2.709, 11.943], [8.843, 1.992, 6.061], [10.344, 5.91, 5.778], [7.461, 5.685, 8.593], [9.013, 8.357, 6.041], [1.593, 8.544, 7.765], [7.508, 6.893, 11.434], [6.5, 4.325, 5.44], [5.765, 9.131, 9.602], [3.436, 7.794, 13.089], [5.953, 2.95, 6.042], [1.764, 7.809, 9.168], [6.831, 5.708, 12.277], [3.918, 0.04, 8.628], [-0.009, 5.303, 10.256], [0.048, 6.707, 11.079], [4.299, 8.973, 8.954], [9.634, 3.344, 5.571], [9.035, 6.769, 6.243], [1.346, 0.962, 8.433], [3.517, 3.939, 10.869], [0.697, 5.106, 16.309], [6.416, 5.857, 5.862], [0.431, 7.944, 10.083], [2.049, 9.017, 6.282], [6.65, 1.773, 9.848], [10.226, 0.905, 8.464], [7.22, 6.583, 9.89], [4.352, 7.884, 7.734], [3.193, 3.701, 6.39], [1.954, 6.239, 8.846], [9.966, 4.482, 15.383], [0.735, 9.336, 5.425], [3.09, 8.389, 9.898], [9.121, 6.934, 11.773], [9.304, 1.963, 7.63], [-0.039, 0.796, 11.583], [8.743, 6.346, 7.815], [9.842, 10.011, 7.737], [1.21, 6.682, 12.186], [4.4, 3.028, 5.477], [9.918, 0.758, 10.06], [3.531, 5.275, 6.872], [8.731, 4.114, 16.33], [3.477, 5.342, 11.741], [7.236, 1.981, 5.726], [2.794, 10.474, 6.39], [9.833, 9.723, 6.137], [7.792, 6.409, 5.287], [3.136, 1.099, 12.16], [3.506, 0.48, 13.634], [3.943, 6.858, 6.498], [1.564, 0.786, 11.79], [7.516, 4.09, 8.91], [2.492, 7.963, 16.036], [2.828, 7.73, 5.684], [3.059, 2.506, 7.513], [2.815, 0.906, 7.742], [9.922, 10.019, 12.537], [4.925, 8.779, 15.719], [10.041, 10.258, 16.833], [4.853, 5.608, 19.574], [1.911, 5.831, 18.873], [-0.156, 5.595, 23.259], [0.002, 7.866, 15.127], [8.508, 3.791, 18.237], [-0.099, 1.455, 19.618], [1.594, 8.259, 22.154], [6.842, 5.595, 23.259], [1.644, 10.164, 15.295], [5.78, 7.587, 17.783], [6.844, 6.848, 21.675], [5.064, 2.754, 19.97], [8.593, 8.258, 22.157], [6.755, 2.62, 18.016], [6.841, 4.124, 21.871], [5.09, 3.008, 22.161], [-0.158, 9.374, 21.871], [8.591, 4.447, 23.686], [6.844, 0.343, 23.265], [6.841, 1.597, 21.683], [8.293, 9.091, 14.527], [-0.157, 0.342, 23.265], [5.097, 9.696, 23.686], [1.593, 4.445, 23.689], [5.178, 4.133, 18.263], [1.551, 2.844, 20.022], [6.845, 9.376, 21.868], [5.15, 8.153, 20.085], [6.655, 6.884, 19.452], [6.931, 10.181, 18.036], [5.088, 1.64, 23.637], [7.823, 3.286, 13.688], [1.591, 6.888, 23.627], [0.036, 6.904, 19.543], [5.092, 6.89, 23.629], [3.341, 5.595, 23.257], [-0.305, 10.037, 14.791], [3.339, 4.122, 21.869], [8.591, 9.694, 23.689], [8.594, 1.638, 23.637], [1.711, 9.579, 17.33], [8.569, 7.831, 19.852], [4.969, 9.513, 17.851], [1.59, 1.635, 23.64], [8.823, 9.288, 18.085], [5.09, 4.45, 23.683], [3.309, 1.513, 19.3], [1.627, 7.929, 20.203], [-0.093, 2.65, 17.963], [1.59, 3.005, 22.164], [-0.158, 6.847, 21.674], [3.343, 6.848, 21.674], [1.595, 9.693, 23.684], [9.264, 5.633, 14.403], [8.595, 6.888, 23.631], [8.825, 0.207, 19.588], [4.97, 0.316, 19.503], [-0.158, 1.595, 21.682], [3.226, 8.544, 18.324], [0.231, 8.315, 18.179], [8.591, 3.007, 22.163], [3.384, 7.045, 19.6], [3.34, 1.596, 21.682], [5.095, 8.259, 22.155], [-0.511, 5.071, 18.915], [3.345, 0.342, 23.264], [3.347, 9.375, 21.87], [8.574, 2.702, 20.011], [6.805, 1.257, 19.504], [-0.157, 4.122, 21.872], [7.08, 0.542, 12.336], [9.145, 1.159, 14.579], [5.998, 0.192, 10.77], [-0.067, 3.342, 14.387], [3.216, 3.218, 18.08], [4.113, 0.337, 11.164], [1.496, 0.353, 19.109], [1.437, 6.651, 15.371], [4.905, 3.798, 9.985], [6.795, 6.353, 15.006], [2.397, 5.672, 14.206], [3.442, 0.378, 17.45], [7.106, 5.133, 18.648], [7.446, 5.011, 13.768], [7.041, 8.369, 11.885], [1.323, 4.07, 18.242], [8.565, 7.3, 15.315], [9.793, 2.132, 12.206], [5.352, 6.884, 16.099], [4.782, 5.266, 16.711], [3.344, 9.197, 14.487], [8.035, 9.605, 12.752]]}, "run_times": ["melt and quench of 2 cells with the learned potential PET-MAD, 64 runs (166 atoms): 2,485 to 5,979 s each on 4 vCPUs (AMD EPYC, Intel Xeon).", "r²SCAN relaxation, 128 runs (166 atoms): 150 to 1,558 s each on 16 vCPUs (AMD EPYC, Intel Xeon).", "HSE06 single point, 4 runs (166 atoms): 434 to 637 s each on 16 vCPUs (AMD EPYC)."]}